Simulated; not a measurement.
{"formula": "Ni2PtGe", "space_group": "P4/mmm", "property": "optical response and colour of a metal", "method": {"name": "r²SCAN", "program": "dft", "known_error": "In our tests on 21 metals, its reflectance near 633 nm missed the measured one by 4 percentage points in the median, but by 19 to 28 in copper, TiN and AuAl₂, and in an earlier test by 38 in VN."}, "notes": ["The spectrum is that of independent particles, without local fields or spin–orbit coupling. The free electrons' damping isn't calculated, but taken as 0.1 eV. The transitions between bands are smeared by 0.1 eV, and their lifetimes, which would smooth peaks and dips, are left out.", "A reflectance is a flat surface's at normal incidence, and the colour is that of its mirror reflection in daylight. They and ε are means over polarisations. The film is free-standing and has that mean ε, and the sunlight is AM1.5G. The sphere is far smaller than the wavelength, and a value for a range is a mean over photon energy.", "The lowest plasmon is taken as the first energy at which ε₁ rises through zero with an ε₂ under 2, or under 5 if that zero is sharp. The strongest peak of energy loss can lie far higher. Over 8 eV ε₁ often grazes zero, so the plasmon can be many eV wide, and another zero could have counted. Its energy hasn't been tested against measurement."], "values": {"unscreened_plasma_energy_of_free_electrons_eV": 2.57, "least_unscreened_plasma_energy_over_polarisations_eV": 2.41, "polarisation_of_plasmon_and_onset": "none, as they are those of the mean ε", "lowest_plasmon_eV": 17.53, "interband_onset_eV": null, "reflectance_percent": {"450 nm": 61, "550 nm": 67, "633 nm": 68, "650 nm": 69}, "permittivity_at_633_nm": {"ε1": -9.7, "ε2": 40}, "interband_ε2": {"0.5 eV": 21, "0.75 eV": 24, "1 eV": 35, "1.25 eV": 49, "1.5 eV": 57, "2 eV": 38, "3 eV": 13, "5 eV": 8.4}, "plasmonic_quality_−ε1/ε2_at_633_nm": 0.24, "colour_CIELAB": {"L*": 85, "a*": -1, "b*": 5, "C*": 5}, "sunlight_absorbed_by_an_opaque_piece_percent": 37, "daylight_through_a_10_nm_film_percent": 13, "width_of_hyperbolic_range_eV": 0.0, "absorption_of_a_small_sphere_in_water_um2_per_um3": {"400 to 700 nm": 13, "700 to 1350 nm": 2.0}, "mean_interband_ε2_from_800_to_2500_nm": 38}, "structure": {"cell": {"a": 3.698, "c": 3.651}, "sites": [["Ni", "2e", 0, 0.5, 0.5], ["Pt", "1a", 0, 0, 0], ["Ge", "1c", 0.5, 0.5, 0]], "relaxed_in": "r²SCAN", "starting_structure": "a calculated one from the Alexandria database"}, "ground_state": {"method": "r²SCAN", "program": "dft", "energy_above_hull_meV_per_atom": 17, "magnetic_order": "none"}, "notes_on_the_results": {"notes": ["The free electrons' plasma energy is 2.57 eV (2.7 across c and 2.4 along c). The mean ε₁ first rises through zero at 0.33 eV, but with an ε₂ of 35 that is too damped to count as a plasmon. The lowest zero that is sharp, or has little loss, is the plasmon at 17.53 eV.", "Up to 8 eV, the mean ε₂ of the transitions between bands has a local peak of 61 at 1.6 eV. It is already over 1 at 0.3 eV, the lowest energy that is looked at, so no onset is given. A clear window, in which it stays under 1 just above the plasmon, is looked for only where the plasmon lies under 5 eV.", "At 633 nm, depending on the polarisation, it reflects 68% across c and 70% along c, a contrast of 2 points.", "The absorption of a small sphere of it in water has no strong, clear peak between 0.5 and 5 eV, but rises to 58 μm² per μm³ by 5 eV. The sphere's plasmon needs ε₁ near −3.5 and a small ε₂.", "From 6.71 eV to 7.41 eV, ε₁ is negative for one polarisation and positive for another, and that is the widest of several such stretches. But to count as hyperbolic it has to be larger in size than ε₂ in both, and no such range is 0.05 eV wide. Within that stretch it comes nearest at 6.96 eV, where ε is −1.9 + 6.6i across c and 0.53 + 5.2i along c."]}, "run_times": {"this_property": ["r²SCAN single point with independent-particle optics (4 atoms, 1,152 k-points, 288-point k-mesh for the optics, 68 bands, k·p interpolation between the k-points): 45 s on 4 vCPUs (AMD EPYC)."]}}